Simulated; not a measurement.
{"formula": "Pt6In5B2", "space_group": "P-62m", "property": "relaxed structure and formation energy", "method": {"name": "r²SCAN", "program": "our DFT code", "known_error": "On alloys and other crystals with few anions or none in our tests, it missed measured formation enthalpies by 0.05 eV per atom and volumes by 1.5% on average. Its competing phases and elements may have used any of our builds. Put on one zero, their energies agreed within 0.13 meV per atom in nine of ten, but about one magnetic run in fifty ended in another state."}, "notes": ["A learned potential took the relaxation's first steps, and DFT finished it. No distortion of lower symmetry was looked for, except any that an order of spins or orbitals brings, so the crystal may be unstable against one.", "The values with spin–orbit coupling rest on a further run, with no atom moved. All the others leave it out. In our tests on six compounds, our DFT code and VASP differed by 0.01 eV per atom on average in the coupling's effect on the formation energy.", "The hull is built from a list of measured and predicted phases of these elements, in the same method. Most of those were relaxed by a learned potential and then loosely by DFT, which in a few left the potential's cell as it was.", "In our tests the cohesive energies of 22 transition metals missed by 0.4 eV per atom on average, and a compound carries its elements' errors in proportion.", "The states at the Fermi level are averaged over about 0.1 eV.", "A label such as In1 counts that element's sites, in the structure's order.", "Our list of phases has no other structure of this formula, so none was compared."], "values": {"formation_energy_eV_per_atom": -0.5, "energy_above_hull_meV_per_atom": 50, "cohesive_energy_eV_per_atom": 5.0, "band_gap_eV": 0.0, "states_at_fermi_level_per_eV_per_atom": 0.21, "unenhanced_sommerfeld_coefficient_mJ_per_K2_per_mol_of_atoms": 0.5, "density_g_per_cm3": 13.03, "volume_Å3_per_atom": 17.31, "magnetic_order": "none", "formation_energy_with_spin_orbit_eV_per_atom": -0.474, "band_gap_with_spin_orbit_eV": 0.0, "states_at_fermi_level_with_spin_orbit_per_eV_per_atom": 0.24, "dimensions_of_bonding": 3, "is_polar": false, "nearest_neighbours_Å": {"Pt–B": 2.19, "Pt–In": 2.72}, "neighbours": {"Pt": "2 B at 2.19 and 2.21 Å (78° apart), 5 In (1 at 2.72, 2 at 2.83 and 2 at 2.95 Å) and 4 Pt (1 at 2.73, 1 at 2.81 and 2 at 2.97 Å)", "In1": "6 Pt at 2.95 Å and 6 In at 3.46 Å", "In2": "6 Pt (2 at 2.72 and 4 at 2.83 Å), 1 B at 2.81 Å and 4 In at 3.46 Å", "B1": "6 Pt at 2.19 Å [BPt₆ trigonal prism]", "B2": "6 Pt at 2.21 Å and 3 In at 2.81 Å"}, "lowest_mixture_of_other_formulas": [{"formula": "Pt6In5B", "space_group": "P-62m", "share_of_atoms": 0.923, "formation_energy_eV_per_atom": -0.596, "structure_is_from": "our own calculations"}, {"formula": "B", "share_of_atoms": 0.077}], "energy_above_that_mixture_meV_per_atom": 50}, "structure": {"cell": {"a": 6.849, "c": 5.54}, "sites": [["Pt", "6i", 0.2499, 0, 0.2465], ["In", "2c", "1/3", "2/3", 0], ["In", "3g", 0.5896, 0, 0.5], ["B", "1a", 0, 0, 0], ["B", "1b", 0, 0, 0.5]], "relaxed_in": "r²SCAN", "before_relaxation": {"source": "a calculated one, made by putting other elements into a structure from the Materials Project or the Crystallography Open Database and relaxing it with the learned potential PET-OMat", "space_group": "P-62m", "cell": {"a": 6.92, "c": 5.557}, "sites": [["Pt", "6i", 0.2492, 0, 0.2464], ["In", "2c", "1/3", "2/3", 0], ["In", "3g", 0.5899, 0, 0.5], ["B", "1a", 0, 0, 0], ["B", "1b", 0, 0, 0.5]]}}, "notes_on_the_results": {"notes": ["The formation energy is relative to fcc Pt, tetragonal In and α-rhombohedral B.", "No lower state came from starting with parallel spins."]}, "run_times": {"relaxation_and_ground_state": ["The learned potential PET-MAD, first guess at the structure, which DFT may not use (13 atoms): 12 s on 4 vCPUs (AMD EPYC).", "Our DFT code, r²SCAN single point, 5 runs (13 atoms): from 13 s (175 k-points, light settings) to 33 s (576 k-points) on 4 vCPUs (AMD EPYC), summing to 1.9 min.", "Our DFT code, r²SCAN relaxation (13 atoms, 252 k-points, 5 steps): 14 s on 16 vCPUs (AMD EPYC).", "Our DFT code, r²SCAN single point with band energies (13 atoms, 252 k-points, bands at 106 k-points): 27 s on 16 vCPUs (AMD EPYC).", "Our DFT code, r²SCAN single point with density of states (13 atoms, 150 k-points, 1,200-point k-mesh for the density of states): 12 s on 16 vCPUs (AMD EPYC).", "Our DFT code, r²SCAN+SOC single point with density of states (13 atoms, 150 k-points, 1,200-point k-mesh for the density of states): 38 s on 16 vCPUs (AMD EPYC).", "Together these used 32 vCPU-minutes."]}}